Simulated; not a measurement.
{"formula": "Ga5As3Se3", "space_group": "Pmm2", "property": "point defect", "of": {"defect": "As vacancy", "site_is_one_of": [["As", "1c", 0.5, 0, 0.2541], ["As", "2g", 0, 0.1718, 0.7573]]}, "method": {"name": "DD-RSH-CAM supercell at one k-point, with the atoms held where r²SCAN+rVV10 left them after a search in PBEsol, and corrected for its size", "program": "VASP 6.6.1, with our DFT code for the band gap and the permittivities, and pydefect 0.10.1 for the correction", "known_error": "Seven anion vacancies' levels were 0.2 eV from measured ones on average."}, "notes": ["Charges from +3 to −3 were calculated, in a supercell of 55 atoms whose images lie 9.7 Å apart. There, at one mean-value k-point, away from Γ, VASP relaxed 20 defect structures with PBEsol, and then, with r²SCAN+rVV10, the best at each charge that the defect held. A relaxation stops, often at its first step in the second functional, once it is predicted to gain under 4 meV more in the first or 8 meV in the second, and that gain is counted. One that runs out of steps may have up to 50 meV left. The size correction (after Kumagai and Oba) uses a static permittivity of 11.1 to 12.8 by axis."], "caution": "Some of these results are doubtful; see the notes after them.", "values": {"host_band_gap_eV": 1.69, "stable_charges": [3, 1, -1, -2, -3], "further_charges_may_be_stable": true, "transition_levels": [{"charges": "+3/+1", "above_valence_band_eV": 0.08, "below_conduction_band_eV": 1.61}, {"charges": "+1/-1", "above_valence_band_eV": 0.73, "below_conduction_band_eV": 0.96}, {"charges": "-1/-2", "above_valence_band_eV": 1.5, "below_conduction_band_eV": 0.2}, {"charges": "-2/-3", "above_valence_band_eV": 1.68, "below_conduction_band_eV": 0.01}]}, "structure": {"cell": {"a": 3.932, "b": 11.768, "c": 5.62}, "sites": [["Ga", "1a", 0, 0, 0], ["Ga", "2g", 0, 0.3419, 0.0079], ["Ga", "2h", 0.5, 0.1695, 0.5033], ["As", "1c", 0.5, 0, 0.2541], ["As", "2g", 0, 0.1718, 0.7573], ["Se", "1b", 0, 0.5, 0.7553], ["Se", "2h", 0.5, 0.3454, 0.2768]], "relaxed_in": "r²SCAN+rVV10", "starting_structure": "a calculated one, made by putting other elements into a structure from the Materials Project or the Crystallography Open Database and relaxing it with the learned potential PET-OMat"}, "ground_state": {"method": "r²SCAN+rVV10", "program": "our DFT code", "energy_above_hull_meV_per_atom": 7, "magnetic_order": "none"}, "notes_on_the_results": {"notes": ["VASP then ran DD-RSH-CAM on six of the defect's structures and on the perfect cell, with the atoms held. Those are the states that were stable in r²SCAN or might become so, and the hybrid hasn't tested any other charge. The valence-band top is the perfect cell's highest level, moved by r²SCAN's step from its k-point to the true top, and the gap of 1.7 eV is DD-RSH-CAM's by our DFT code. DD-RSH-CAM's share of exact exchange falls from 100% at short range to 11% at long range, which is the inverse of the crystal's electronic permittivity, and is half way between at 0.4 Å.", "As the Fermi level rises through the gap, the defect's charge seems to go from +3 to +1, then −1, then −2, then −3. (+3/+1) lies 0.08 eV above the valence-band top and 1.61 eV below the conduction-band bottom. It takes more than one electron at once, and there the charge +2 lies at most 0.08 eV higher (which is what a free hole adds to the charge of +1), so the size of any negative U isn't known. (+1/−1) lies 0.73 eV above the valence-band top and 0.96 eV below the conduction-band bottom. It takes more than one electron at once, but there the charge 0 lies 0.03 eV higher, so near that a negative U isn't shown. (−1/−2) lies 1.50 eV above the valence-band top and 0.20 eV below the conduction-band bottom. (−2/−3) lies 1.68 eV above the valence-band top and 0.01 eV below the conduction-band bottom.", "Counting from the valence-band top, the study from r²SCAN+rVV10's energies, in HSE06's gap of 1.5 eV, has (+1/−1) at 0.48 eV; (−1/−2) at 1.25 eV; (−2/−3) at 1.37 eV. That puts (+1/−1) 0.99 eV, (−1/−2) 0.22 eV and (−2/−3) 0.10 eV below HSE06's conduction-band bottom.", "At a charge of +3, its 4 nearest Ga (at first 2.44 Å away) move by up to 0.6 Å outwards and 0.5 Å inwards, and two Se have formed a bond of 2.49 Å. At a charge of +1, its 4 nearest Ga (at first 2.44 Å away) move by up to 0.5 Å outwards and 0.5 Å inwards. At a charge of −1, its 4 nearest Ga (at first 2.44 Å away) move about 0.4 Å inwards. At a charge of −2, with one unpaired electron and 43% of the atoms' spin on two Ga, its 4 nearest Ga (at first 2.44 Å away) move by 0.3 to 0.7 Å inwards. At a charge of −3, its 4 nearest Ga (at first 2.44 Å away) move about 0.6 Å inwards.", "It didn't settle on every site, so a lower one may have been missed. That near the valence-band top, and at so high a charge, (+3/+1) may not lie in the gap at all, given the error of the correction for the cell's size. That near the conduction-band bottom, and at so high a charge, (−1/−2) and (−2/−3) may not lie in the gap at all, given the error of the correction for the cell's size. Not every starting structure settled in the search for a distortion that traps a hole at a charge of −1, so a lower state at a charge of 0 may have been missed.", "The study in r²SCAN has these doubts, which the hybrid hasn't tested. With the Fermi level at the valence-band top, Se on As's site and a distant vacancy of Se together cost 1.6 eV less, so there this vacancy may turn into such a pair. A separate search, for the crystal's doping limits, found this defect lower, with a formation energy at the valence-band top of 3.42 eV at a charge of −1 and 5.42 eV at −3, though perhaps on another site. So a stable charge or a level may be missing or wrong here.", "The charge −2 is stable by only 0.09 eV, which is within this method's error, so it may not be stable at all.", "The remaining notes are on the crystal's structure and ground state.", "At its size, the gap in r²SCAN+rVV10 is typically 20 to 40% too narrow, by our tests, and can be under half the real one."]}, "run_times": {"this_property": ["Our DFT code, r²SCAN DFPT permittivity and Born charges with their ground state (11 atoms, 100 k-points, further k-points of its own for the field's response): 2.4 min on 4 vCPUs (AMD EPYC 9R45).", "Our DFT code, RPA@r²SCAN dielectric matrix at one q-point with its ground state (11 atoms, 4 k-points, 1,085 empty bands, 150 eV screening cutoff): 90 s on 16 vCPUs (Intel Xeon).", "Our DFT code, DD-RSH-CAM single point (11 atoms, 64 k-points): 1.7 min on 16 vCPUs (Intel Xeon).", "Our DFT code, DD-RSH-CAM's screened stand-in single point with band energies (11 atoms, 64 k-points, bands at 1 k-point): 4.1 min on 16 vCPUs (Intel Xeon).", "Our DFT code, r²SCAN single point, 2 runs (11 atoms): 19 s (32 k-points) and 36 s (140 k-points) on 4 vCPUs (AMD EPYC).", "Our DFT code, r²SCAN single point with band energies (11 atoms, 100 k-points, bands at 118 k-points): 21 s on 16 vCPUs (AMD EPYC).", "Our DFT code, r²SCAN single point with band energies (11 atoms, 100 k-points, bands at 26 k-points): 25 s on 4 vCPUs (AMD EPYC).", "Our DFT code, HSE06 single point with band energies (11 atoms, 64 k-points, bands at 1 k-point): 3.2 min on 16 vCPUs (Intel Xeon).", "Our DFT code, r²SCAN single point with band energies (11 atoms, 72 k-points, bands at 4 k-points): 24 s on 4 vCPUs (Intel Xeon).", "Our DFT code, r²SCAN DFPT Γ-point phonons, permittivity and Born charges with their ground state (11 atoms, 100 k-points, further k-points of its own for the field's response): 3.0 min on 16 vCPUs (Intel Xeon).", "pydefect, finite-size charge corrections, 27 runs: 2 to 4 s each on 4 vCPUs, summing to 64 s.", "Its runs, timed or not, include those on the perfect crystal, and the semilocal search for the defect's structures."]}}